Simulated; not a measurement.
{"formula": "UFeAl", "space_group": "Amm2", "property": "magnetic ground state among collinear orders", "method": {"name": "r²SCAN", "program": "dft", "known_error": "On compounds of Ce, Yb and the actinides in our tests, it told rightly whether a magnet has a net moment or is an antiferromagnet in 29 of 41, and gave moments to 30 of 43 that have no magnetic order."}, "notes": ["The moments are spins alone, and a site's is that within a sphere whose radius is about 0.4 of its atom's shortest bond.", "A label such as U2 counts that element's sites, in the structure's order.", "The values with spin–orbit coupling rest on a further run, with no atom moved and the spins started along c. All the others leave it out.", "The polarisation is averaged over about 0.1 eV.", "Moments that are too large can reverse the polarisation's sign, as they do in iron.", "r²SCAN puts the magnetic metals Cr, Fe and Co too low in energy beside many of their compounds, so one that has been made can seem unstable, most of all where that element is among its competing phases.", "A partly filled 5f shell has several states in r²SCAN, and a calculation can end in one that is up to 0.1 eV per atom above the lowest, with another gap and another ranking of the magnetic orders. In our tests, r²SCAN's volumes for metals with moments on uranium ran from 4% too small to 7% too large. An order of the 5f electrons can distort a crystal far more here than it really does: in our tests it strained a cubic one by 3.5%.", "The moments on uranium are the spins alone, without the orbital moment, which opposes the spin and is usually as large or larger. The real moments on uranium, and their order, may be quite different, and in many such metals they vanish.", "In our tests r²SCAN made most magnetic metals' net moments too large, a few by over half. A weak moment can be several times too large, and even a large one may not be real.", "DFT can miss strong correlation in the 5f bands of uranium, so the real states at the Fermi level may be quite different."], "caution": "Some of these results are doubtful; see the notes after them.", "values": {"magnetic_order": "ferrimagnetic", "kind_of_order_is_decided_in_this_method": false, "net_moment_μB_per_formula_unit": 0.99, "magnetisation_T": 0.22, "site_moments_μB": {"U2": 2.12, "U1": 1.24, "Fe1": -0.66, "Fe2": -2.11}, "spin_polarisation_at_fermi_level_percent": 43, "with_spin_orbit": {"sizes_of_spin_moments_μB": {"U": {"from": 1.05, "to": 1.9}, "Fe": {"from": 0.56, "to": 2.08}}, "net_spin_moment_μB_per_formula_unit": 0.74}, "without_it_on_the_same_k_points": {"sizes_of_spin_moments_μB": {"U": {"from": 1.23, "to": 2.11}, "Fe": {"from": 0.64, "to": 2.12}}, "net_spin_moment_μB_per_formula_unit": 0.96}, "list_of_orders": [{"order": "the ground state's order (spins opposed in all of the Fe–U pairs at 2.80 Å, all at 2.86 Å and none of the U–U pairs at 3.39 Å)", "energy_meV_per_magnetic_atom": 0}, {"order": "spins opposed in none of the Fe–U pairs at 2.80 Å, all at 2.86 Å and none of the U–U pairs at 3.39 Å", "energy_meV_per_magnetic_atom": 31}, {"order": "spins opposed in all of the Fe–U pairs at 2.80 Å, half at 2.86 Å and 2/3 of the U–U pairs at 3.39 Å", "energy_meV_per_magnetic_atom": 59}]}, "structure": {"cell": {"a": 4.174, "b": 11.732, "c": 6.377}, "sites": [["U", "2a", 0, 0, 0], ["U", "4d", 0, 0.2142, 0.3818], ["Fe", "2a", 0, 0, 0.6681], ["Fe", "4e", 0.5, 0.1688, 0.1092], ["Al", "2b", 0.5, 0, 0.3691], ["Al", "4e", 0.5, 0.1198, 0.7144]], "relaxed_in": "r²SCAN", "starting_structure": "a calculated one from the Open Quantum Materials Database"}, "ground_state": {"method": "r²SCAN", "program": "dft", "energy_above_hull_meV_per_atom": 117}, "notes_on_the_results": {"notes": ["By their coarse meshes of k-points, the list's energies can be several meV off.", "The crystal's relaxation moved far from the starting structure.", "The crystal's relaxation began in space group P-62m with 9 atoms in the primitive cell, and didn't keep that symmetry.", "The crystal lies 117 meV per atom above another structure of this formula, one from Alexandria in space group C2/m.", "The magnetic order is undecided, since the runs disagree on how the lowest states rank. One of them has a net moment of 1.7 μB per formula unit, and the values are for another. Spins are opposed in all of the Fe1–U1 pairs at 2.12 Å and in all of the Fe2–U2 pairs at 2.77 Å.", "This is the lowest state found from 22 collinear starts. The list's distances and energies, per U or Fe atom, are from rougher runs with fewer k-points, on the structure relaxed from parallel spins. With the two compared states relaxed and with the full k-points, this state lies 13.4 meV per U or Fe atom below the state that parallel spins led to. Some spins of a parallel start turned over by themselves, so there is no relaxed parallel state to compare with. The list leaves out further states, from +62 up.", "This order ends lower than in the list, after a relaxation that strains the crystal by up to 3.2% and shifts atoms by up to 0.41 Å."]}}